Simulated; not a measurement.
{"title": "A matched pair for the selective deposition of Si: SiHCl₃, with no inhibitor, on bare Si and on Si₃N₄", "precursor": "SiHCl₃ [trichlorosilane]", "series": ["Selective deposition: each precursor, with no inhibitor, on two surfaces. The first is bare Si(100), with buckled dimers (p(2×2)), and the second is amorphous Si₃N₄ with 4.3 NH₂ and 4.3 NH per nm²", "Selective deposition: SiHCl₃ [trichlorosilane], with no inhibitor, on two surfaces. The first is bare Si(100), with buckled dimers (p(2×2)), and the second is each member in turn"], "method": "Plane-wave PAW DFT, on periodic slabs. Learned potentials quenched any glass and proposed the poses and paths, and r²SCAN+rVV10 refined the lowest, so it gives the structures, bond lengths and charges. The other functionals' energies are single points on those structures, with hybrids only where the slab has a gap. A lower pose or path may exist, and only a few sorts of first reaction were searched.", "known_errors": "Such calculations failed our test of whether they predict a measured selectivity. A kinetic rule, which we fixed beforehand, turned their energies into a call of growth on one surface, on the other, or with no selectivity. It was right for 22 of 50 published cases (44%), where always saying “no selectivity” is right for 25. Of the 25 selective cases it got 6 and had 3 backwards, and it called 9 of the other 25 selective. Where all the functionals agreed it was right for 19 of 38. On 24 further cases it got 11, as does that same guess. This tests the slabs, the energies and that rule together, and says nothing of any one energy's accuracy. The simpler comparisons of rates that are given here weren't tested themselves, and neither they nor the methods' agreement should be read as a forecast of whether or where a film grows. Each surface is one small, ideal patch, which is taken to stay as it is. A rate is that of the most reactive site that was found, however scarce, so a face with few such sites can seem as reactive as one with many. Steps, grain boundaries, dirt, later reactions, the precursor's decomposition in the gas and the growth of nuclei are left out, so a ratio of first steps' rates isn't a film's selectivity. This method's transition states missed our check against measurements: r²SCAN+rVV10 put 18 of 19, mostly of small molecules on silicon and metals, lower against the gas than experiments do, and was off by 0.38 eV on average (76% of their mean size, or 3.7 decades in a rate at 250 °C), and rev-vdW-DF2 by 0.30 eV (59%). A second check judged r²SCAN+rVV10's mean errors by pass marks that we fixed beforehand. Its measurements are mostly of small molecules, and its desorptions mostly of weakly bound ones, near 200 K. The 55 free-energy barriers to desorption from metals were 22% off, mostly too high, which passes, but is no better than guessing one value for all (rev-vdW-DF2 was 30% off, mostly too low, and misses). Without Au and Ag r²SCAN+rVV10's error is 32%, which would miss. The 31 on bare oxides and graphite were 18% off, which passes (rev-vdW-DF2 was 29% off, and misses). The 20 prefactors of desorption were 1.5 decades off, mostly too high, which only just passes, but is no better than guessing one value for all. The 16 free-energy barriers to a first reaction on metals were 26% off, mostly too low, which misses (rev-vdW-DF2 was 26% off, mostly too low, and misses). The 14 free-energy barriers to a layer's decomposition on metals were 51% off, mostly too high, which misses, and is no better than guessing one value for all (rev-vdW-DF2 was 50% off, and misses). The worst was four times too high, in a perfect layer that left its fragments no free site, and 3 more layers gave no value. The 10 chances that a precursor reacts at a collision were 4.2 decades off, too high in 8, which misses, and is no better than guessing one value for all (rev-vdW-DF2 was 4.0 decades off, too high in 8, and misses). About half of those references are our estimates from the dose that saturates a face, whereas the calculation is for its best site. The 12 chances that H₂ or CH₄ reacts at a collision with a metal were 1.6 decades off, too high in 12, which passes (rev-vdW-DF2 was 1.0 decades off, too high in 10, and passes). The 43 full layers' densities were 27% off, which misses. On metals the outcome was right for 42 of 43 molecules that react on heating, and 18 of 27 that leave whole, which misses. Another 5 of its slowest cases hadn't ended. No rate was checked for a precursor of Mo, Ru or Hf, on a native oxide, or for any precursor on a layer. The Si₃N₄ slab isn't in its lowest form. The values here count from the slab as it was prepared, unless they say otherwise.", "definitions": "Energies are electronic ones, in eV, with no zero-point term. A binding energy, a top and a reaction energy count from the surface and the molecule apart, and are negative where they lie lower. A reaction's top is its highest saddle, or what stands in for one, and its products may lie higher still. Its barrier is that top above the whole molecule's bound state, as it's given. No barrier was searched between that state and the gas or a path's start, so the desorption barrier is taken as the binding's size. A reaction's values are those of the site where its path was followed, and its product may lie lower at another. A table of the fastest reaction's rates takes each method's own fastest at each temperature. Where an earlier saddle is given, though, it does lie between the gas and the bound state, and the top is the highest after it. A star marks what is bound to the surface, and ·H a molecule or ligand that has taken up a hydrogen.", "rates": {"about": "Rates are by transition-state theory, from each named method's energies on r²SCAN+rVV10's structures, with a value for each temperature. The spread is the range of the methods' logarithms. rev-vdW-DF2 and optB88-vdW are close kin, so their agreement shows little. Gases are ideal, with their translation, rigid rotation, symmetry number and spin. Calculated vibrations are r²SCAN+rVV10's harmonic ones, of the whole molecule and of the surface's light atoms that it engages. A small imaginary one counts as real, and any under 50 cm⁻¹ is raised to that. Estimated vibrations come from a rule of ours, which turns a gas's rigid motions into soft vibrations and is fitted to calculated ones, so their prefactors are only typical ones. On 919 calculated states, most of them outside that fit, it misses the free energy's thermal part by 12% on average (about 13-fold in a rate at 280 °C), and by far more with bulky ligands, so it's shifted to match a like calculated state where there is one. Every site is taken to cover 0.2 nm², to match the calculated one, to ignore its neighbours and to trap each molecule that strikes it while it's empty. Desorption follows from that by detailed balance. Where an earlier saddle lies between the gas and the bound molecule, desorption has to cross that too. “At once” marks a constant over kT/h, about 10¹³ s⁻¹, where this theory fails and no spread is given. A reaction's rate is how fast an unreacted site is converted for good, if that were its only reaction. A product can fall back until its by-product leaves, or until a further step uses it up, which is assumed to take a second. Only the time that a site spends unreacted is counted, so a rate can exceed that step's. The rate includes the wait for a molecule, so it can't exceed the collisions, and methods that all reach that limit may still differ on the barrier. Tunnelling, other conformers and a weakly bound molecule's free gliding are left out, so the spread isn't the whole error. These are single steps on an ideal face, and not rates of growth.", "celsius": [400, 500, 600], "pressures_Pa": {"precursor": 10}}, "surfaces": {"bare Si": {"is": "bare Si(100), with buckled dimers (p(2×2))", "note": "The p(2×2) buckling stands in for the real face's closely related c(4×2).", "slab's_band_edges_from_the_vacuum_eV": {"r²SCAN+rVV10": {"highest_filled": -5.35, "lowest_empty": -4.9}, "HSE06-D3(BJ)": {"highest_filled": -5.51, "lowest_empty": -4.7}}}, "Si₃N₄": {"is": "amorphous Si₃N₄ with 4.3 NH₂ and 4.3 NH per nm²", "note": "This is one patch of 1.2 nm² of one glass, whose sites differ from each other and from other patches'. Its top has tetrahedra that share an edge, which may be unusually reactive.", "slab's_band_edges_from_the_vacuum_eV": {"r²SCAN+rVV10": {"highest_filled": -4.53, "lowest_empty": -0.76}, "HSE06-D3(BJ)": {"highest_filled": -5.15, "lowest_empty": -0.75}}}}, "precursor_on_the_clean_surfaces": {"bare Si": {"cell": "1.18 nm², 72 atoms before the gas, 2×2 k-points and 510 eV", "doubts": ["Scissions were searched for within a row of dimers. One across the trough between two rows is given only if a pose fell that way, and its top might be lower, as one molecule's was by 0.25 eV."], "whole_molecule": {"held_by": "no bond or hydrogen bond, going by distances", "shortest_distances_Å": {"its Cl to the face's Si": 3.05}, "binding_energy_eV": {"r²SCAN+rVV10": -0.42, "rev-vdW-DF2": -0.43, "optB88-vdW": -0.54, "HSE06-D3(BJ)": -0.61, "spread": "0.19 eV (45%)"}, "vibrations": "calculated", "desorption": {"log10_rate_constant_per_second": {"r²SCAN+rVV10": ["at once", "at once", "at once"], "rev-vdW-DF2": ["at once", "at once", "at once"], "optB88-vdW": [12.6, 13.0, 13.2], "HSE06-D3(BJ)": [12.0, 12.5, 12.8]}}}, "fastest_reaction_by_r²SCAN+rVV10_at_500_C": {"equation": "SiHCl₃ → SiHCl₂* + Cl* (one of its paths)", "sort": "scission of its Si–Cl bond", "lengths_at_its_top_Å": {"Si–Cl, parting": 2.16, "Si–Si, forming": 3.04, "Cl–Si, forming": 2.39}, "barrier_eV": {"r²SCAN+rVV10": 0.16, "rev-vdW-DF2": 0.2, "optB88-vdW": 0.24, "HSE06-D3(BJ)": 0.17, "spread": "0.08 eV (50%)"}, "top_eV": {"r²SCAN+rVV10": -0.26, "rev-vdW-DF2": -0.24, "optB88-vdW": -0.3, "HSE06-D3(BJ)": -0.44, "spread": "0.20 eV (77%)"}, "reaction_energy_eV": {"r²SCAN+rVV10": -2.45, "rev-vdW-DF2": -2.3, "optB88-vdW": -2.45, "HSE06-D3(BJ)": -2.66, "spread": "0.36 eV (15%)"}, "vibrations": "calculated", "log10_prefactor_per_second_at_500_C": 11.8}, "log10_rate_of_the_fastest_reaction_per_site_per_second": {"r²SCAN+rVV10": [1.4, 1.3, 1.0], "rev-vdW-DF2": [1.2, 1.1, 0.4], "optB88-vdW": [1.7, 1.5, 1.1], "HSE06-D3(BJ)": [2.8, 2.5, 2.1], "spread": [1.6, 1.4, 1.7]}, "other_reactions": [{"equation": "SiHCl₃ → SiHCl₂* + Cl* (one of its paths)", "r²SCAN+rVV10": {"top_eV": -0.18, "reaction_energy_eV": -2.43}}]}, "Si₃N₄": {"cell": "1.16 nm², 105 atoms before the gas, 1×1 k-points and 510 eV", "doubts": ["Some of these results are doubtful; see the notes after them."], "whole_molecule": {"held_by": "1 bond between its Si and the face's N and 3 hydrogen bonds between its Cl and the face's H", "shortest_distances_Å": {"its Si to the face's N": 1.71, "its Cl to the face's H": 2.3}, "its_most_stretched_bond": "Si–Cl, by 16%", "bader_charge_of_the_bound_molecule_e": -0.08, "binding_energy_eV": {"r²SCAN+rVV10": -0.93, "rev-vdW-DF2": -0.86, "optB88-vdW": -0.98, "HSE06-D3(BJ)": -1.15, "ωB97M-V": -0.95, "spread": "0.29 eV (31%)"}, "vibrations": "calculated", "desorption": {"log10_prefactor_per_second_at_500_C": 13.4, "log10_rate_constant_per_second": {"r²SCAN+rVV10": [7.9, 8.6, 9.1], "rev-vdW-DF2": [8.1, 8.8, 9.3], "optB88-vdW": [8.3, 8.9, 9.4], "HSE06-D3(BJ)": [7.7, 8.4, 9.0], "ωB97M-V": [8.2, 8.8, 9.4], "spread": [0.6, 0.5, 0.4]}}}, "fastest_reaction_by_r²SCAN+rVV10_at_500_C": {"equation": "N–H* + SiHCl₃ → N–SiHCl₂* + HCl", "doubts": ["Some of these results are doubtful; see the notes after them."], "sort": "exchange of its Cl with the face's N–H", "lengths_at_its_top_Å": {"N–H, parting": 3.53, "Si–Cl, parting": 2.38, "Si–N, forming": 1.72}, "earlier_saddle_on_the_way_to_the_bound_molecule_eV": {"r²SCAN+rVV10": -0.21, "rev-vdW-DF2": -0.17, "optB88-vdW": -0.31, "HSE06-D3(BJ)": -0.4, "ωB97M-V": -0.27, "spread": "0.23 eV (110%)"}, "barrier_eV": {"r²SCAN+rVV10": 0.03, "rev-vdW-DF2": 0.05, "optB88-vdW": 0.04, "HSE06-D3(BJ)": 0.05, "ωB97M-V": -0.01, "spread": "0.06 eV"}, "top_eV": {"r²SCAN+rVV10": -0.9, "rev-vdW-DF2": -0.8, "optB88-vdW": -0.94, "HSE06-D3(BJ)": -1.1, "ωB97M-V": -0.96, "spread": "0.30 eV (33%)"}, "reaction_energy_with_the_by_product_in_the_gas_eV": {"r²SCAN+rVV10": -0.08, "rev-vdW-DF2": -0.08, "optB88-vdW": -0.2, "HSE06-D3(BJ)": -0.28, "ωB97M-V": -0.2, "spread": "0.20 eV"}, "desorption_barrier_of_the_by_product_eV": {"r²SCAN+rVV10": 0.88, "rev-vdW-DF2": 0.78, "optB88-vdW": 0.81, "HSE06-D3(BJ)": 0.9, "ωB97M-V": 0.79, "spread": "0.12 eV (14%)"}, "vibrations": "calculated and estimated", "log10_prefactor_per_second_at_500_C": 13.6, "notes_on_the_results": {"doubts": ["Its path starts from a form in which the molecule has made a five-fold adduct. The one way there that DFT traced has a saddle above the rest of its path, at about -0.21 eV in r²SCAN+rVV10. The bound molecule lies behind that too, so it counts in the rate from the gas, but not in the barrier from there. Another way might be lower.", "The bound molecule, or a like form of it, lies on its path, past a saddle at -0.39 eV in r²SCAN+rVV10. The top that is given is the highest after it, and its vibrations are estimated.", "At its path's end the HCl has given its proton to another atom, so its desorption energy includes its forming again."]}}, "log10_rate_of_the_fastest_reaction_per_site_per_second": {"r²SCAN+rVV10": [0.2, 0.2, 0.1], "rev-vdW-DF2": [-0.1, -0.2, -0.2], "optB88-vdW": [1.0, 0.8, 0.7], "HSE06-D3(BJ)": [1.6, 1.4, 1.2], "ωB97M-V": [0.7, 0.5, 0.4], "spread": [1.7, 1.6, 1.4]}, "other_reactions": [{"equation": "N–H* + SiHCl₃ → N–SiCl₃* + H₂", "r²SCAN+rVV10": {"top_eV": 0.0, "reaction_energy_with_the_by_product_in_the_gas_eV": -1.01}}], "notes_on_the_results": {"doubts": ["One of the face's protons moved to, or well towards, another atom under the bound molecule. The binding includes that, and no barrier to it was searched for."]}}}, "comparison": {"about": "These are calculated steps on ideal slabs, and no forecast of whether or where a film grows, even where the methods agree. A rule that we built on such steps called 22 of 50 published cases of selective deposition rightly (44%), where always saying “no selectivity” gets 25. What follows comes from the same states as the rates above. The precursor's uptake is how often an empty site gains it for at least a second. Where the bound molecule stays that long, every collision is assumed to count, less any that a calculated saddle before that state turns back. Otherwise it's the collisions times the chance of its likeliest reaction that leaves its central atom there. It has a range where a product can fall back or carry that atom off, or where the whole molecule, if it ignored its neighbours, would fill most sites but leaves within a second, as the further step that uses that state up takes a second or no time. Where r²SCAN+rVV10 has a by-product leave within that second, its calculated exit is the further step, and gives no range.", "log10_of_the_precursor's_uptake_on_bare Si_over_that_on_Si₃N₄": {"r²SCAN+rVV10": [1.2, 1.1, 0.9], "rev-vdW-DF2": [1.4, 1.2, 0.6], "optB88-vdW": [0.7, 0.7, 0.4], "HSE06-D3(BJ)": [1.1, 1.1, 0.9], "spread": [0.7, 0.5, 0.5]}, "at_500_C": "By r²SCAN+rVV10, on bare Si the precursor is taken up by reacting (SiHCl₃ → SiHCl₂* + Cl* (one of its paths)), at about 10^1 s⁻¹. On Si₃N₄ the precursor is taken up by reacting (N–H* + SiHCl₃ → N–SiHCl₂* + HCl), at about 10^0 s⁻¹. On Si₃N₄ that reaction may have an easier way than the one that is given, so the rate may be too low. Its calculated uptake is at least tenfold faster on bare Si by r²SCAN+rVV10, rev-vdW-DF2 and HSE06-D3(BJ), but within tenfold on the two by optB88-vdW. It's over 1 s⁻¹ on both by r²SCAN+rVV10, optB88-vdW and HSE06-D3(BJ)."}, "run_times": {"about": "Measured hours of all the calculations that this pair draws on, most of which other records share. A card is a GPU.", "programs": ["dft", "dft", "PET-MAD-S 1.6.0", "simple-dftd3 1.7"], "r²SCAN+rVV10": {"core_hours": 115.67}, "rev-vdW-DF2": {"core_hours": 4.72}, "optB88-vdW": {"core_hours": 5.7}, "HSE06-D3(BJ)": {"core_hours": 22.1}, "ωB97M-V": {"core_hours": 37.0, "card_hours": 0.01}, "searches, and other runs": {"core_hours": 84.81, "card_hours": 0.09}}}